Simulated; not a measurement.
{"formula": "YP5", "space_group": "P2_1/m", "property": "point defect", "of": {"defect": "O on P's site", "site": ["P", "4f", 0.2881, 0.5287, 0.4035]}, "method": {"name": "DD-RSH-CAM supercell at one k-point, with the atoms held where r²SCAN left them after a search in PBEsol, and corrected for its size", "program": "VASP 6.6.1, with our DFT code for the band gap and the permittivities, and pydefect 0.10.1 for the correction", "known_error": "Seventeen donors' levels were 0.19 eV from measured ones on average, but the six deeper than 0.1 eV were 0.4 off and the worst 1.7."}, "notes": ["Only the nearest neighbours are listed, so longer bonds may be left out.", "A shallow level's depth isn't the hybrid's own, since the model takes its mass and permittivity from the study in r²SCAN."], "caution": "Some of these results are doubtful; see the notes after them.", "structure": {"cell": {"a": 4.97, "b": 9.419, "c": 5.367, "beta": 102.24}, "sites": [["Y", "2e", 0.003, 0.25, 0.3475], ["P", "2e", 0.2809, 0.25, 0.8936], ["P", "4f", 0.2881, 0.5287, 0.4035], ["P", "4f", 0.3847, 0.5919, 0.0456]], "relaxed_in": "r²SCAN", "starting_structure": "a calculated one from the Materials Project"}, "values": {"host_band_gap_eV": 0.64, "stable_charges": [1, 0], "transition_levels": [{"charges": "+1/0", "above_valence_band_eV": 0.6, "below_conduction_band_eV": 0.04, "kind": "shallow donor"}]}, "ground_state": {"method": "r²SCAN", "program": "our DFT code", "energy_above_hull_meV_per_atom": 0, "magnetic_order": "none"}, "notes_on_the_results": {"notes": ["Charges from +1 to −1 were calculated, in a supercell of 48 atoms whose images lie 10.2 Å apart. There, at one mean-value k-point, away from Γ, VASP relaxed eleven defect structures with PBEsol, and then, with r²SCAN, the best at each charge that the defect held. A relaxation stops, often at its first step in the second functional, once it is predicted to gain under 4 meV more in the first or 8 meV in the second, and that gain is counted. One that runs out of steps may have up to 50 meV left. The size correction (after Kumagai and Oba) uses a static permittivity of 12.4 to 14.7 by axis. Of three sites it is on the one that is lowest at a charge of +1, by 0.08 and 1.41 eV in PBEsol. Its other charges were started only there, and on another site its levels may differ.", "VASP then ran DD-RSH-CAM on three of the defect's structures and on the perfect cell, with the atoms held. Those are the states that were stable in r²SCAN or might become so, and the hybrid hasn't tested any other charge. The valence-band top is the perfect cell's highest level, moved by r²SCAN's step from its k-point to the true top, and the gap of 0.6 eV is DD-RSH-CAM's by our DFT code. DD-RSH-CAM's share of exact exchange falls from 100% at short range to 9% at long range, which is the inverse of the crystal's electronic permittivity, and is half way between at 0.4 Å.", "As the Fermi level rises through the gap, the defect's charge goes from +1 to 0. (+1/0) is shallow: no deeper state of its electron was found, and a hydrogen-like model with a calculated band mass of 0.49 free-electron masses binds it by roughly 0.037 eV. No negative state was found to be stable in the gap (though the crossing (+1/−1) lies only 0.04 eV inside the conduction band).", "Counting from the valence-band top, the study from r²SCAN's energies, in HSE06's gap of 0.7 eV, has (+1/0) at 0.63 eV. That puts (+1/0) 0.07 eV below HSE06's conduction-band bottom.", "At a charge of +1, it has 2 P at 1.67 to 1.79 Å, where P had 2 P at 2.16 to 2.21 Å, and lies 0.5 Å off the site.", "At a charge of −1, DD-RSH-CAM leaves a force of 0.8 eV/Å, net of any in the perfect cell, on an atom of a localised state that misses being stable by 0.12 eV, so that state might gain up to some tenths of an eV by relaxing.", "The remaining notes are on the crystal's structure and ground state.", "In r²SCAN, a gap as narrow as this crystal's is often half the real one, or less."]}, "run_times": {"this_property": ["Our DFT code, r²SCAN DFPT permittivity and Born charges with their ground state (12 atoms, 108 k-points, further k-points of its own for the field's response): 63 s on 16 vCPUs (AMD EPYC).", "Our DFT code, RPA@r²SCAN dielectric matrix at one q-point with its ground state (12 atoms, 3 k-points, 1,024 empty bands, 150 eV screening cutoff): 19 s on 16 vCPUs (AMD EPYC).", "Our DFT code, DD-RSH-CAM single point (12 atoms, 72 k-points): 1.9 min on 16 vCPUs (AMD EPYC).", "Our DFT code, DD-RSH-CAM's screened stand-in single point with band energies (12 atoms, 72 k-points, bands at 2 k-points): 2.0 min on 16 vCPUs (AMD EPYC).", "Our DFT code, r²SCAN single point (12 atoms, 40 k-points): 6 s on 4 vCPUs (AMD EPYC).", "Our DFT code, HSE06 single point with band energies (12 atoms, 72 k-points, bands at 2 k-points): 1.7 min on 16 vCPUs (AMD EPYC).", "Our DFT code, r²SCAN single point with band energies (12 atoms, 90 k-points, bands at 4 k-points): 12 s on 4 vCPUs (AMD EPYC).", "Our DFT code, r²SCAN DFPT Γ-point phonons, permittivity and Born charges with their ground state (12 atoms, 108 k-points, further k-points of its own for the field's response): 1.8 min on 16 vCPUs (AMD EPYC).", "pydefect, finite-size charge corrections, 12 runs: 2 s each on 4 vCPUs, summing to 24 s.", "Its runs, timed or not, include those on the perfect crystal, and the semilocal search for the defect's structures."]}}